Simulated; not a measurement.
{"material": "amorphous Dy₀.₆Si₀.₄O₁.₂₄N₀.₃₁ on GaN", "family": "amorphous insulators on GaN and silicon carbide", "design": {"channel": "GaN", "host": "Dy", "guest": "Si", "share": 0.4, "nitrogen": 0.2}, "what": "one periodic stack of amorphous Dy₀.₆Si₀.₄O₁.₂₄N₀.₃₁ and GaN(0001), with two interfaces", "formula": "Dy27Ga120H18N135O63Si18", "method": "Quenched from the melt with the learned potential PET-MAD, and partly relaxed in r²SCAN (our DFT code) with the channel's inner planes held. The barriers use this stack's line-up, HSE06 edges for the channel, and dielectric-dependent PBE0 edges for the vibrating glass. The channel is two mirrored halves, whose backs are capped with hydrogen and face each other across a gap.", "check_against_measurements": {"summary": "Barriers for holes were compared with 18 photoemission values from three groups, mostly of simple oxides on GaN. A change of insulator within one group's values was 0.63 eV off, against 1.03 eV for predicting no change, but among the metal oxides alone it was hardly better than predicting no change. Barriers for electrons failed the same check (1.6 eV off, no better than no change), and oxynitrides, the interface's own dipole and the other properties are unchecked.", "properties": {"barrier for holes": {"bar": "missed, with an error in a change of 0.63 eV, where 0.5 was allowed and predicting no change gives 1.03", "least_change_taken_as_resolved": "0.65 eV"}}, "failed": {"barrier for electrons": "an error in a change of 1.63 eV, against a bar of 0.50 and 1.60 for predicting no change"}}, "known_limit": "Against 12 measured cases on GaN and SiC, ten of this method's conduction edges were within about 0.8 eV, as often high as low. MgO's was about 3 eV too low, and that of an oxide of Al and Ti 1.5 eV too high. So a change in the barrier for electrons between insulators was no better than predicting none. Where our DFT code holds a lanthanide's 4f shell in the core, it uses pslibrary's PAW files with an added f projector. That projector was set by agreement with VASP, so a repeat in VASP isn't wholly independent.", "caveats": ["The learned potential treated Dy as Y. DFT has Dy with its 4f shell in the core, so the edges leave out any 4f levels.", "By our own rule, a cell is partly crystallised if its cations' strongest Bragg peak is over half a perfect crystal's. Glassy ones have 0.15 to 0.4 of it, and some lie between.", "The hybrid's gaps of these glasses can miss those of real films by about 2 eV either way. Silica's is 9.9 eV against a measured 8.9 (Afanas'ev and Stesmans, 2000), and MgO's barriers on GaN are 2.3 eV for holes and 0.1 for electrons, against a measured 1.2 and 2.8 (Supardan and colleagues, 2019)."], "quench_ps": 13.8, "partly_crystallised": false, "strongest_bragg_peak_of_the_cations": 0.194, "barriers_ev": {"electrons": 1.2, "holes": 0.995}, "r2scan_gap_at_one_k_point_ev": 0.036, "largest_force_left_ev_angstrom": 0.111, "structure_from_learned_potential": {"lattice_angstrom": [[9.567, 5.524, 0.0], [-9.567, 5.524, 0.0], [0.0, 0.0, 46.582]], "sites_fractional": [["Ga", 0.0003, 0.494, 0.602], ["Ga", 0.167, 0.8272, 0.6015], ["Ga", 0.9974, 0.0069, 0.6006], ["Ga", 0.1721, 0.3369, 0.6024], ["Ga", 0.3377, 0.6659, 0.6026], ["Ga", 0.3292, 0.1589, 0.6023], ["Ga", 0.5, 0.4969, 0.6099], ["Ga", 0.6668, 0.8335, 0.6005], ["Ga", 0.5005, 0.999, 0.5992], ["Ga", 0.6699, 0.339, 0.5947], ["Ga", 0.8414, 0.6758, 0.6064], ["Ga", 0.8352, 0.169, 0.5994], ["N", 0.1681, 0.662, 0.5888], ["N", 0.3328, 0.9951, 0.5881], ["N", 0.1694, 0.1697, 0.5884], ["N", 0.3409, 0.5009, 0.59], ["N", 0.5008, 0.8323, 0.5876], ["N", 0.4979, 0.3325, 0.5907], ["N", 0.6666, 0.6635, 0.5917], ["N", 0.8297, 0.9997, 0.587], ["N", 0.6675, 0.1695, 0.5877], ["N", 0.837, 0.5071, 0.5888], ["N", 0.0046, 0.8394, 0.5893], ["N", 0.0032, 0.3306, 0.5877], ["Ga", 0.1675, 0.6663, 0.5466], ["Ga", 0.3325, 0.9992, 0.546], ["Ga", 0.1668, 0.1674, 0.5464], ["Ga", 0.3351, 0.5002, 0.5475], ["Ga", 0.4997, 0.832, 0.5458], ["Ga", 0.4974, 0.3341, 0.5467], ["Ga", 0.6663, 0.6647, 0.548], ["Ga", 0.8329, 0.9993, 0.5454], ["Ga", 0.6668, 0.1659, 0.5449], ["Ga", 0.8362, 0.5036, 0.546], ["Ga", 0.0003, 0.8338, 0.5469], ["Ga", 0.0014, 0.3335, 0.5459], ["N", 0.0, 0.5, 0.5328], ["N", 0.1667, 0.8333, 0.5328], ["N", 0.0, 0.0, 0.5328], ["N", 0.1667, 0.3333, 0.5328], ["N", 0.3333, 0.6667, 0.5328], ["N", 0.3333, 0.1667, 0.5328], ["N", 0.5, 0.5, 0.5328], ["N", 0.6667, 0.8333, 0.5328], ["N", 0.5, 0.0, 0.5328], ["N", 0.6667, 0.3333, 0.5328], ["N", 0.8333, 0.6667, 0.5328], ["N", 0.8333, 0.1667, 0.5328], ["Ga", 0.0, 0.5, 0.4908], ["Ga", 0.1667, 0.8333, 0.4908], ["Ga", 0.0, 0.0, 0.4908], ["Ga", 0.1667, 0.3333, 0.4908], ["Ga", 0.3333, 0.6667, 0.4908], ["Ga", 0.3333, 0.1667, 0.4908], ["Ga", 0.5, 0.5, 0.4908], ["Ga", 0.6667, 0.8333, 0.4908], ["Ga", 0.5, 0.0, 0.4908], ["Ga", 0.6667, 0.3333, 0.4908], ["Ga", 0.8333, 0.6667, 0.4908], ["Ga", 0.8333, 0.1667, 0.4908], ["N", 0.1667, 0.6667, 0.4771], ["N", 0.3333, 1.0, 0.4771], ["N", 0.1667, 0.1667, 0.4771], ["N", 0.3333, 0.5, 0.4771], ["N", 0.5, 0.8333, 0.4771], ["N", 0.5, 0.3333, 0.4771], ["N", 0.6667, 0.6667, 0.4771], ["N", 0.8333, 1.0, 0.4771], ["N", 0.6667, 0.1667, 0.4771], ["N", 0.8333, 0.5, 0.4771], ["N", 0.0, 0.8333, 0.4771], ["N", 1.0, 0.3333, 0.4771], ["Ga", 0.1667, 0.6667, 0.4351], ["Ga", 0.3333, 1.0, 0.4351], ["Ga", 0.1667, 0.1667, 0.4351], ["Ga", 0.3333, 0.5, 0.4351], ["Ga", 0.5, 0.8333, 0.4351], ["Ga", 0.5, 0.3333, 0.4351], ["Ga", 0.6667, 0.6667, 0.4351], ["Ga", 0.8333, 1.0, 0.4351], ["Ga", 0.6667, 0.1667, 0.4351], ["Ga", 0.8333, 0.5, 0.4351], ["Ga", 0.0, 0.8333, 0.4351], ["Ga", 1.0, 0.3333, 0.4351], ["N", 0.0, 0.5, 0.4213], ["N", 0.1667, 0.8333, 0.4213], ["N", 0.0, 0.0, 0.4213], ["N", 0.1667, 0.3333, 0.4213], ["N", 0.3333, 0.6667, 0.4213], ["N", 0.3333, 0.1667, 0.4213], ["N", 0.5, 0.5, 0.4213], ["N", 0.6667, 0.8333, 0.4213], ["N", 0.5, 0.0, 0.4213], ["N", 0.6667, 0.3333, 0.4213], ["N", 0.8333, 0.6667, 0.4213], ["N", 0.8333, 0.1667, 0.4213], ["Ga", 0.0, 0.5, 0.3793], ["Ga", 0.1667, 0.8333, 0.3793], ["Ga", 0.0, 0.0, 0.3793], ["Ga", 0.1667, 0.3333, 0.3793], ["Ga", 0.3333, 0.6667, 0.3793], ["Ga", 0.3333, 0.1667, 0.3793], ["Ga", 0.5, 0.5, 0.3793], ["Ga", 0.6667, 0.8333, 0.3793], ["Ga", 0.5, 0.0, 0.3793], ["Ga", 0.6667, 0.3333, 0.3793], ["Ga", 0.8333, 0.6667, 0.3793], ["Ga", 0.8333, 0.1667, 0.3793], ["N", 0.1667, 0.6667, 0.3656], ["N", 0.3333, 1.0, 0.3656], ["N", 0.1667, 0.1667, 0.3656], ["N", 0.3333, 0.5, 0.3656], ["N", 0.5, 0.8333, 0.3656], ["N", 0.5, 0.3333, 0.3656], ["N", 0.6667, 0.6667, 0.3656], ["N", 0.8333, 1.0, 0.3656], ["N", 0.6667, 0.1667, 0.3656], ["N", 0.8333, 0.5, 0.3656], ["N", 0.0, 0.8333, 0.3656], ["N", 1.0, 0.3333, 0.3656], ["H", 0.3333, 1.0, 0.3437], ["H", 0.1667, 0.1667, 0.3437], ["H", 0.3333, 0.5, 0.3437], ["H", 0.5, 0.8333, 0.3437], ["H", 0.6667, 0.6667, 0.3437], ["H", 0.6667, 0.1667, 0.3437], ["H", 0.8333, 0.5, 0.3437], ["H", 0.0, 0.8333, 0.3437], ["H", 1.0, 0.3333, 0.3437], ["Ga", 0.0058, 0.5068, 0.0037], ["Ga", 0.1717, 0.8521, 0.999], ["Ga", 0.0002, 0.0059, 0.9977], ["Ga", 0.1728, 0.3396, 0.9998], ["Ga", 0.3347, 0.6699, 0.0014], ["Ga", 0.3279, 0.1556, 0.9949], ["Ga", 0.5054, 0.4987, 0.9984], ["Ga", 0.6693, 0.8229, 0.0006], ["Ga", 0.5086, 0.0015, 0.9979], ["Ga", 0.6738, 0.335, 0.0003], ["Ga", 0.8393, 0.6659, 0.0043], ["Ga", 0.8388, 0.1695, 0.0098], ["N", 0.1686, 0.6783, 0.0137], ["N", 0.3479, 0.0059, 0.0139], ["N", 0.1695, 0.1698, 0.0118], ["N", 0.3398, 0.5025, 0.0133], ["N", 0.5059, 0.8337, 0.0126], ["N", 0.5013, 0.3284, 0.0113], ["N", 0.6683, 0.6598, 0.0148], ["N", 0.8316, 0.9978, 0.0147], ["N", 0.6704, 0.1685, 0.0144], ["N", 0.8368, 0.4977, 0.016], ["N", 0.9992, 0.8408, 0.0141], ["N", 0.0065, 0.3385, 0.0146], ["Ga", 0.1679, 0.6701, 0.056], ["Ga", 0.3358, 0.0018, 0.0553], ["Ga", 0.1679, 0.1666, 0.0546], ["Ga", 0.3352, 0.5003, 0.0556], ["Ga", 0.501, 0.8343, 0.0553], ["Ga", 0.499, 0.332, 0.0543], ["Ga", 0.6657, 0.6649, 0.0564], ["Ga", 0.8334, 0.9969, 0.0569], ["Ga", 0.6639, 0.1664, 0.0568], ["Ga", 0.8329, 0.499, 0.0573], ["Ga", 0.001, 0.8352, 0.0559], ["Ga", 0.0032, 0.3358, 0.0575], ["N", 0.0, 0.5, 0.0695], ["N", 0.1667, 0.8333, 0.0695], ["N", 0.0, 0.0, 0.0695], ["N", 0.1667, 0.3333, 0.0695], ["N", 0.3333, 0.6667, 0.0695], ["N", 0.3333, 0.1667, 0.0695], ["N", 0.5, 0.5, 0.0695], ["N", 0.6667, 0.8333, 0.0695], ["N", 0.5, 0.0, 0.0695], ["N", 0.6667, 0.3333, 0.0695], ["N", 0.8333, 0.6667, 0.0695], ["N", 0.8333, 0.1667, 0.0695], ["Ga", 0.0, 0.5, 0.1115], ["Ga", 0.1667, 0.8333, 0.1115], ["Ga", 0.0, 0.0, 0.1115], ["Ga", 0.1667, 0.3333, 0.1115], ["Ga", 0.3333, 0.6667, 0.1115], ["Ga", 0.3333, 0.1667, 0.1115], ["Ga", 0.5, 0.5, 0.1115], ["Ga", 0.6667, 0.8333, 0.1115], ["Ga", 0.5, 0.0, 0.1115], ["Ga", 0.6667, 0.3333, 0.1115], ["Ga", 0.8333, 0.6667, 0.1115], ["Ga", 0.8333, 0.1667, 0.1115], ["N", 0.1667, 0.6667, 0.1253], ["N", 0.3333, 1.0, 0.1253], ["N", 0.1667, 0.1667, 0.1253], ["N", 0.3333, 0.5, 0.1253], ["N", 0.5, 0.8333, 0.1253], ["N", 0.5, 0.3333, 0.1253], ["N", 0.6667, 0.6667, 0.1253], ["N", 0.8333, 1.0, 0.1253], ["N", 0.6667, 0.1667, 0.1253], ["N", 0.8333, 0.5, 0.1253], ["N", 0.0, 0.8333, 0.1253], ["N", 1.0, 0.3333, 0.1253], ["Ga", 0.1667, 0.6667, 0.1673], ["Ga", 0.3333, 1.0, 0.1673], ["Ga", 0.1667, 0.1667, 0.1673], ["Ga", 0.3333, 0.5, 0.1673], ["Ga", 0.5, 0.8333, 0.1673], ["Ga", 0.5, 0.3333, 0.1673], ["Ga", 0.6667, 0.6667, 0.1673], ["Ga", 0.8333, 1.0, 0.1673], ["Ga", 0.6667, 0.1667, 0.1673], ["Ga", 0.8333, 0.5, 0.1673], ["Ga", 0.0, 0.8333, 0.1673], ["Ga", 1.0, 0.3333, 0.1673], ["N", 0.0, 0.5, 0.181], ["N", 0.1667, 0.8333, 0.181], ["N", 0.0, 0.0, 0.181], ["N", 0.1667, 0.3333, 0.181], ["N", 0.3333, 0.6667, 0.181], ["N", 0.3333, 0.1667, 0.181], ["N", 0.5, 0.5, 0.181], ["N", 0.6667, 0.8333, 0.181], ["N", 0.5, 0.0, 0.181], ["N", 0.6667, 0.3333, 0.181], ["N", 0.8333, 0.6667, 0.181], ["N", 0.8333, 0.1667, 0.181], ["Ga", 0.0, 0.5, 0.223], ["Ga", 0.1667, 0.8333, 0.223], ["Ga", 0.0, 0.0, 0.223], ["Ga", 0.1667, 0.3333, 0.223], ["Ga", 0.3333, 0.6667, 0.223], ["Ga", 0.3333, 0.1667, 0.223], ["Ga", 0.5, 0.5, 0.223], ["Ga", 0.6667, 0.8333, 0.223], ["Ga", 0.5, 0.0, 0.223], ["Ga", 0.6667, 0.3333, 0.223], ["Ga", 0.8333, 0.6667, 0.223], ["Ga", 0.8333, 0.1667, 0.223], ["N", 0.1667, 0.6667, 0.2368], ["N", 0.3333, 1.0, 0.2368], ["N", 0.1667, 0.1667, 0.2368], ["N", 0.3333, 0.5, 0.2368], ["N", 0.5, 0.8333, 0.2368], ["N", 0.5, 0.3333, 0.2368], ["N", 0.6667, 0.6667, 0.2368], ["N", 0.8333, 1.0, 0.2368], ["N", 0.6667, 0.1667, 0.2368], ["N", 0.8333, 0.5, 0.2368], ["N", 0.0, 0.8333, 0.2368], ["N", 1.0, 0.3333, 0.2368], ["H", 0.3333, 1.0, 0.2587], ["H", 0.1667, 0.1667, 0.2587], ["H", 0.3333, 0.5, 0.2587], ["H", 0.5, 0.8333, 0.2587], ["H", 0.6667, 0.6667, 0.2587], ["H", 0.6667, 0.1667, 0.2587], ["H", 0.8333, 0.5, 0.2587], ["H", 0.0, 0.8333, 0.2587], ["H", 1.0, 0.3333, 0.2587], ["Si", 0.6704, 0.0082, 0.6512], ["N", 0.1775, 0.6243, 0.6938], ["O", 0.1349, 0.7208, 0.8718], ["O", 0.2531, 0.1859, 0.7817], ["Si", 0.9527, 0.8233, 0.7249], ["O", 0.4895, 0.6411, 0.7099], ["O", 0.7754, 0.9063, 0.9061], ["O", 0.9643, 0.0668, 0.9618], ["O", 0.8827, 0.5183, 0.7899], ["O", 0.7465, 0.1383, 0.91], ["Si", 0.2185, 0.7025, 0.8988], ["Dy", 0.6907, 0.6967, 0.6659], ["N", 0.6302, 0.8078, 0.7555], ["N", 0.2507, 0.4385, 0.8612], ["Dy", 0.749, 0.0166, 0.9448], ["O", 0.8507, 0.8917, 0.8572], ["Dy", 0.1902, 0.1955, 0.7289], ["O", 0.1748, 0.3551, 0.6427], ["Dy", 0.3364, 0.8284, 0.668], ["O", 0.3091, 0.0331, 0.9112], ["O", 0.1655, 0.8064, 0.6427], ["O", 0.5812, 0.2058, 0.8711], ["O", 0.7011, 0.6587, 0.8895], ["Dy", 0.0496, 0.6452, 0.8278], ["O", 0.3426, 0.089, 0.8401], ["Dy", 0.1622, 0.96, 0.87], ["O", 0.8354, 0.4774, 0.8441], ["O", 0.331, 0.9945, 0.7607], ["N", 0.3554, 0.7026, 0.8296], ["O", 0.7336, 0.3523, 0.9614], ["Dy", 0.3207, 0.5167, 0.6723], ["O", 0.4262, 0.3039, 0.7221], ["Dy", 0.5284, 0.6565, 0.7946], ["O", 0.0183, 0.8321, 0.8302], ["Si", 0.7149, 0.8021, 0.8784], ["Dy", 0.4592, 0.2244, 0.7671], ["O", 0.5607, 0.0276, 0.9592], ["O", 0.445, 0.0649, 0.6884], ["N", 0.607, 0.884, 0.7814], ["Dy", 0.8354, 0.0149, 0.7674], ["O", 0.6747, 0.0291, 0.6861], ["N", 0.4522, 0.874, 0.7192], ["O", 0.9105, 0.3787, 0.7002], ["Dy", 0.8157, 0.7442, 0.932], ["O", 0.3522, 0.6706, 0.7577], ["O", 0.3616, 0.6811, 0.6427], ["Si", 0.2525, 0.5243, 0.8318], ["O", 0.8449, 0.5373, 0.9166], ["O", 0.9333, 0.9664, 0.802], ["N", 0.4995, 0.4877, 0.6525], ["Dy", 0.1026, 0.9578, 0.66], ["O", 0.1862, 0.7696, 0.927], ["Dy", 0.9064, 0.1191, 0.8773], ["O", 0.348, 0.2533, 0.958], ["O", 0.128, 0.1262, 0.8632], ["Si", 0.1873, 0.916, 0.9328], ["O", 0.4928, 0.9687, 0.8416], ["Si", 0.9204, 0.5548, 0.7568], ["Si", 0.7533, 0.3411, 0.7109], ["Dy", 0.8412, 0.2963, 0.8132], ["O", 0.5376, 0.5184, 0.9581], ["O", 0.335, 0.3935, 0.915], ["O", 0.6785, 0.381, 0.6865], ["O", 0.8697, 0.6377, 0.9657], ["Si", 0.1659, 0.5168, 0.9483], ["O", 0.31, 0.4611, 0.806], ["Dy", 0.6772, 0.4738, 0.8115], ["O", 0.9737, 0.4579, 0.6399], ["O", 0.5876, 0.8005, 0.8619], ["N", 0.5543, 0.4759, 0.7743], ["O", 0.5244, 0.9908, 0.6394], ["Dy", 0.1458, 0.4235, 0.7711], ["O", 0.9631, 0.7206, 0.7516], ["Dy", 0.1443, 0.1602, 0.9352], ["O", 0.2946, 0.6474, 0.9633], ["Si", 0.5115, 0.1344, 0.8404], ["O", 0.9392, 0.2418, 0.7765], ["O", 0.5259, 0.4129, 0.8459], ["O", 0.9867, 0.0394, 0.6399], ["Si", 0.8771, 0.8446, 0.8254], ["O", 0.7367, 0.7028, 0.8169], ["Dy", 0.5989, 0.5275, 0.7305], ["O", 0.8079, 0.1476, 0.64], ["Dy", 0.305, 0.2823, 0.8355], ["O", 0.0947, 0.475, 0.8175], ["O", 0.1542, 0.3706, 0.9602], ["Dy", 0.2186, 0.7736, 0.7378], ["N", 0.1875, 0.542, 0.9117], ["O", 0.0743, 0.8295, 0.7028], ["O", 0.7771, 0.4531, 0.7375], ["Dy", 0.416, 0.8954, 0.7943], ["N", 0.1896, 0.9677, 0.9666], ["Si", 0.4503, 0.3869, 0.9372], ["O", 0.3101, 0.1192, 0.6409], ["O", 0.7976, 0.7254, 0.7106], ["Dy", 0.9755, 0.6037, 0.6666], ["Dy", 0.1236, 0.9529, 0.7834], ["O", 0.1794, 0.7778, 0.7905], ["O", 0.7094, 0.8145, 0.9623], ["Dy", 0.6851, 0.4454, 0.8794], ["Si", 0.8596, 0.4996, 0.949], ["O", 0.0455, 0.9069, 0.9163], ["Si", 0.5537, 0.0381, 0.7066], ["N", 0.5872, 0.2101, 0.8082], ["N", 0.8712, 0.7105, 0.6463], ["N", 0.1433, 0.3669, 0.7182], ["Si", 0.0794, 0.4769, 0.7135], ["O", 0.3833, 0.8002, 0.8882], ["O", 0.1662, 0.1484, 0.6855], ["N", 0.0536, 0.5353, 0.7462], ["O", 0.0758, 0.2684, 0.9052], ["N", 0.0021, 0.9751, 0.7423], ["Dy", 0.0091, 0.2105, 0.6665], ["Dy", 0.4432, 0.2638, 0.6737], ["Si", 0.4846, 0.7508, 0.7339], ["O", 0.5461, 0.3455, 0.9181], ["O", 0.8351, 0.1547, 0.8407], ["O", 0.6562, 0.1838, 0.7256], ["Si", 0.4502, 0.8149, 0.8562], ["Dy", 0.5548, 0.1453, 0.9192], ["O", 0.0098, 0.5035, 0.9597], ["Si", 0.2159, 0.4157, 0.8959], ["O", 0.6748, 0.8668, 0.6427]]}, "structure_after_r2scan": {"lattice_angstrom": [[9.567, 5.524, 0.0], [-9.567, 5.524, 0.0], [0.0, 0.0, 46.582]], "sites_fractional": [["Ga", 0.9979, 0.4951, 0.6018], ["Ga", 0.166, 0.8278, 0.6018], ["Ga", 0.9964, 0.0061, 0.6013], ["Ga", 0.1697, 0.3366, 0.6022], ["Ga", 0.3362, 0.6664, 0.6024], ["Ga", 0.3293, 0.1597, 0.6022], ["Ga", 0.4968, 0.4949, 0.6094], ["Ga", 0.666, 0.8334, 0.6009], ["Ga", 0.5012, 0.0001, 0.5994], ["Ga", 0.6682, 0.3377, 0.6014], ["Ga", 0.8391, 0.6735, 0.606], ["Ga", 0.8337, 0.1688, 0.5996], ["N", 0.1674, 0.663, 0.5886], ["N", 0.3326, 0.9948, 0.588], ["N", 0.1674, 0.1692, 0.5884], ["N", 0.338, 0.501, 0.5897], ["N", 0.5005, 0.8324, 0.5876], ["N", 0.4962, 0.3319, 0.5902], ["N", 0.6646, 0.6639, 0.5913], ["N", 0.8294, 0.9995, 0.5872], ["N", 0.6671, 0.1698, 0.5877], ["N", 0.8342, 0.5052, 0.5887], ["N", 0.0043, 0.84, 0.5892], ["N", 0.0013, 0.3308, 0.5877], ["Ga", 0.1671, 0.6662, 0.5467], ["Ga", 0.3326, 0.9992, 0.5462], ["Ga", 0.1669, 0.1674, 0.5467], ["Ga", 0.3351, 0.5002, 0.5475], ["Ga", 0.4999, 0.8324, 0.546], ["Ga", 0.4992, 0.3342, 0.5475], ["Ga", 0.6659, 0.6647, 0.5482], ["Ga", 0.8328, 0.9995, 0.5457], ["Ga", 0.6668, 0.1677, 0.5458], ["Ga", 0.8336, 0.5015, 0.5468], ["Ga", 0.0001, 0.8337, 0.5471], ["Ga", 0.001, 0.3335, 0.5461], ["N", 0.0, 0.5, 0.5328], ["N", 0.1667, 0.8333, 0.5328], ["N", 0.0, 0.0, 0.5328], ["N", 0.1667, 0.3333, 0.5328], ["N", 0.3333, 0.6667, 0.5328], ["N", 0.3333, 0.1667, 0.5328], ["N", 0.5, 0.5, 0.5328], ["N", 0.6667, 0.8333, 0.5328], ["N", 0.5, 0.0, 0.5328], ["N", 0.6667, 0.3333, 0.5328], ["N", 0.8333, 0.6667, 0.5328], ["N", 0.8333, 0.1667, 0.5328], ["Ga", 0.0, 0.5, 0.4908], ["Ga", 0.1667, 0.8333, 0.4908], ["Ga", 0.0, 0.0, 0.4908], ["Ga", 0.1667, 0.3333, 0.4908], ["Ga", 0.3333, 0.6667, 0.4908], ["Ga", 0.3333, 0.1667, 0.4908], ["Ga", 0.5, 0.5, 0.4908], ["Ga", 0.6667, 0.8333, 0.4908], ["Ga", 0.5, 0.0, 0.4908], ["Ga", 0.6667, 0.3333, 0.4908], ["Ga", 0.8333, 0.6667, 0.4908], ["Ga", 0.8333, 0.1667, 0.4908], ["N", 0.1667, 0.6667, 0.4771], ["N", 0.3333, 1.0, 0.4771], ["N", 0.1667, 0.1667, 0.4771], ["N", 0.3333, 0.5, 0.4771], ["N", 0.5, 0.8333, 0.4771], ["N", 0.5, 0.3333, 0.4771], ["N", 0.6667, 0.6667, 0.4771], ["N", 0.8333, 1.0, 0.4771], ["N", 0.6667, 0.1667, 0.4771], ["N", 0.8333, 0.5, 0.4771], ["N", 0.0, 0.8333, 0.4771], ["N", 1.0, 0.3333, 0.4771], ["Ga", 0.1667, 0.6667, 0.4351], ["Ga", 0.3333, 1.0, 0.4351], ["Ga", 0.1667, 0.1667, 0.4351], ["Ga", 0.3333, 0.5, 0.4351], ["Ga", 0.5, 0.8333, 0.4351], ["Ga", 0.5, 0.3333, 0.4351], ["Ga", 0.6667, 0.6667, 0.4351], ["Ga", 0.8333, 1.0, 0.4351], ["Ga", 0.6667, 0.1667, 0.4351], ["Ga", 0.8333, 0.5, 0.4351], ["Ga", 0.0, 0.8333, 0.4351], ["Ga", 1.0, 0.3333, 0.4351], ["N", 0.0, 0.5, 0.4213], ["N", 0.1667, 0.8333, 0.4213], ["N", 0.0, 0.0, 0.4213], ["N", 0.1667, 0.3333, 0.4213], ["N", 0.3333, 0.6667, 0.4213], ["N", 0.3333, 0.1667, 0.4213], ["N", 0.5, 0.5, 0.4213], ["N", 0.6667, 0.8333, 0.4213], ["N", 0.5, 0.0, 0.4213], ["N", 0.6667, 0.3333, 0.4213], ["N", 0.8333, 0.6667, 0.4213], ["N", 0.8333, 0.1667, 0.4213], ["Ga", 0.0, 0.5, 0.3793], ["Ga", 0.1667, 0.8333, 0.3793], ["Ga", 0.0, 0.0, 0.3793], ["Ga", 0.1667, 0.3333, 0.3793], ["Ga", 0.3333, 0.6667, 0.3793], ["Ga", 0.3333, 0.1667, 0.3793], ["Ga", 0.5, 0.5, 0.3793], ["Ga", 0.6667, 0.8333, 0.3793], ["Ga", 0.5, 0.0, 0.3793], ["Ga", 0.6667, 0.3333, 0.3793], ["Ga", 0.8333, 0.6667, 0.3793], ["Ga", 0.8333, 0.1667, 0.3793], ["N", 0.1667, 0.6667, 0.3656], ["N", 0.3333, 1.0, 0.3656], ["N", 0.1667, 0.1667, 0.3656], ["N", 0.3333, 0.5, 0.3656], ["N", 0.5, 0.8333, 0.3656], ["N", 0.5, 0.3333, 0.3656], ["N", 0.6667, 0.6667, 0.3656], ["N", 0.8333, 1.0, 0.3656], ["N", 0.6667, 0.1667, 0.3656], ["N", 0.8333, 0.5, 0.3656], ["N", 0.0, 0.8333, 0.3656], ["N", 1.0, 0.3333, 0.3656], ["H", 0.3333, 1.0, 0.3437], ["H", 0.1667, 0.1667, 0.3437], ["H", 0.3333, 0.5, 0.3437], ["H", 0.5, 0.8333, 0.3437], ["H", 0.6667, 0.6667, 0.3437], ["H", 0.6667, 0.1667, 0.3437], ["H", 0.8333, 0.5, 0.3437], ["H", 0.0, 0.8333, 0.3437], ["H", 1.0, 0.3333, 0.3437], ["Ga", 0.0021, 0.5036, 0.0038], ["Ga", 0.1709, 0.8505, 0.9984], ["Ga", 0.9902, 0.9989, 0.9988], ["Ga", 0.1661, 0.3381, 0.0003], ["Ga", 0.3302, 0.6672, 0.0008], ["Ga", 0.3225, 0.1517, 0.9943], ["Ga", 0.5005, 0.4974, 0.9985], ["Ga", 0.6654, 0.8247, 0.0007], ["Ga", 0.505, 0.0035, 0.9984], ["Ga", 0.6673, 0.3298, 0.0004], ["Ga", 0.8344, 0.6607, 0.0029], ["Ga", 0.8356, 0.1712, 0.9995], ["N", 0.1652, 0.6768, 0.0135], ["N", 0.3426, 0.0044, 0.0143], ["N", 0.1634, 0.1662, 0.0109], ["N", 0.3356, 0.5006, 0.0134], ["N", 0.4998, 0.832, 0.0125], ["N", 0.4961, 0.3269, 0.0112], ["N", 0.6662, 0.6593, 0.0141], ["N", 0.8279, 0.9967, 0.0148], ["N", 0.6672, 0.1674, 0.0147], ["N", 0.8327, 0.4957, 0.0154], ["N", 0.996, 0.8348, 0.0133], ["N", 0.0028, 0.3379, 0.015], ["Ga", 0.1672, 0.6696, 0.0557], ["Ga", 0.3358, 0.0017, 0.0554], ["Ga", 0.167, 0.1662, 0.0544], ["Ga", 0.3341, 0.4999, 0.0555], ["Ga", 0.5003, 0.8344, 0.0551], ["Ga", 0.4986, 0.3313, 0.054], ["Ga", 0.666, 0.6656, 0.0559], ["Ga", 0.8328, 0.9998, 0.0559], ["Ga", 0.6663, 0.1662, 0.0558], ["Ga", 0.8325, 0.4987, 0.0569], ["Ga", 0.0001, 0.8343, 0.0555], ["Ga", 0.9999, 0.3328, 0.0565], ["N", 0.0, 0.5, 0.0695], ["N", 0.1667, 0.8333, 0.0695], ["N", 0.0, 0.0, 0.0695], ["N", 0.1667, 0.3333, 0.0695], ["N", 0.3333, 0.6667, 0.0695], ["N", 0.3333, 0.1667, 0.0695], ["N", 0.5, 0.5, 0.0695], ["N", 0.6667, 0.8333, 0.0695], ["N", 0.5, 0.0, 0.0695], ["N", 0.6667, 0.3333, 0.0695], ["N", 0.8333, 0.6667, 0.0695], ["N", 0.8333, 0.1667, 0.0695], ["Ga", 0.0, 0.5, 0.1115], ["Ga", 0.1667, 0.8333, 0.1115], ["Ga", 0.0, 0.0, 0.1115], ["Ga", 0.1667, 0.3333, 0.1115], ["Ga", 0.3333, 0.6667, 0.1115], ["Ga", 0.3333, 0.1667, 0.1115], ["Ga", 0.5, 0.5, 0.1115], ["Ga", 0.6667, 0.8333, 0.1115], ["Ga", 0.5, 0.0, 0.1115], ["Ga", 0.6667, 0.3333, 0.1115], ["Ga", 0.8333, 0.6667, 0.1115], ["Ga", 0.8333, 0.1667, 0.1115], ["N", 0.1667, 0.6667, 0.1253], ["N", 0.3333, 1.0, 0.1253], ["N", 0.1667, 0.1667, 0.1253], ["N", 0.3333, 0.5, 0.1253], ["N", 0.5, 0.8333, 0.1253], ["N", 0.5, 0.3333, 0.1253], ["N", 0.6667, 0.6667, 0.1253], ["N", 0.8333, 1.0, 0.1253], ["N", 0.6667, 0.1667, 0.1253], ["N", 0.8333, 0.5, 0.1253], ["N", 0.0, 0.8333, 0.1253], ["N", 1.0, 0.3333, 0.1253], ["Ga", 0.1667, 0.6667, 0.1673], ["Ga", 0.3333, 1.0, 0.1673], ["Ga", 0.1667, 0.1667, 0.1673], ["Ga", 0.3333, 0.5, 0.1673], ["Ga", 0.5, 0.8333, 0.1673], ["Ga", 0.5, 0.3333, 0.1673], ["Ga", 0.6667, 0.6667, 0.1673], ["Ga", 0.8333, 1.0, 0.1673], ["Ga", 0.6667, 0.1667, 0.1673], ["Ga", 0.8333, 0.5, 0.1673], ["Ga", 0.0, 0.8333, 0.1673], ["Ga", 1.0, 0.3333, 0.1673], ["N", 0.0, 0.5, 0.181], ["N", 0.1667, 0.8333, 0.181], ["N", 0.0, 0.0, 0.181], ["N", 0.1667, 0.3333, 0.181], ["N", 0.3333, 0.6667, 0.181], ["N", 0.3333, 0.1667, 0.181], ["N", 0.5, 0.5, 0.181], ["N", 0.6667, 0.8333, 0.181], ["N", 0.5, 0.0, 0.181], ["N", 0.6667, 0.3333, 0.181], ["N", 0.8333, 0.6667, 0.181], ["N", 0.8333, 0.1667, 0.181], ["Ga", 0.0, 0.5, 0.223], ["Ga", 0.1667, 0.8333, 0.223], ["Ga", 0.0, 0.0, 0.223], ["Ga", 0.1667, 0.3333, 0.223], ["Ga", 0.3333, 0.6667, 0.223], ["Ga", 0.3333, 0.1667, 0.223], ["Ga", 0.5, 0.5, 0.223], ["Ga", 0.6667, 0.8333, 0.223], ["Ga", 0.5, 0.0, 0.223], ["Ga", 0.6667, 0.3333, 0.223], ["Ga", 0.8333, 0.6667, 0.223], ["Ga", 0.8333, 0.1667, 0.223], ["N", 0.1667, 0.6667, 0.2368], ["N", 0.3333, 1.0, 0.2368], ["N", 0.1667, 0.1667, 0.2368], ["N", 0.3333, 0.5, 0.2368], ["N", 0.5, 0.8333, 0.2368], ["N", 0.5, 0.3333, 0.2368], ["N", 0.6667, 0.6667, 0.2368], ["N", 0.8333, 1.0, 0.2368], ["N", 0.6667, 0.1667, 0.2368], ["N", 0.8333, 0.5, 0.2368], ["N", 0.0, 0.8333, 0.2368], ["N", 1.0, 0.3333, 0.2368], ["H", 0.3333, 1.0, 0.2587], ["H", 0.1667, 0.1667, 0.2587], ["H", 0.3333, 0.5, 0.2587], ["H", 0.5, 0.8333, 0.2587], ["H", 0.6667, 0.6667, 0.2587], ["H", 0.6667, 0.1667, 0.2587], ["H", 0.8333, 0.5, 0.2587], ["H", 0.0, 0.8333, 0.2587], ["H", 1.0, 0.3333, 0.2587], ["Si", 0.6716, 0.0081, 0.6515], ["N", 0.177, 0.6276, 0.6934], ["O", 0.123, 0.7129, 0.8717], ["O", 0.2429, 0.1816, 0.7808], ["Si", 0.948, 0.8232, 0.7247], ["O", 0.4856, 0.6403, 0.7089], ["O", 0.7743, 0.9161, 0.9062], ["O", 0.9484, 0.011, 0.9591], ["O", 0.8798, 0.5228, 0.7902], ["O", 0.7328, 0.1357, 0.9091], ["Si", 0.2042, 0.693, 0.899], ["Dy", 0.6848, 0.6904, 0.6664], ["N", 0.6218, 0.8032, 0.7553], ["N", 0.2425, 0.437, 0.8609], ["Dy", 0.7288, 0.0192, 0.9461], ["O", 0.8434, 0.8933, 0.8571], ["Dy", 0.1809, 0.1976, 0.7296], ["O", 0.1697, 0.3544, 0.6421], ["Dy", 0.3345, 0.8288, 0.6683], ["O", 0.3177, 0.0287, 0.9094], ["O", 0.1637, 0.8083, 0.6426], ["O", 0.5765, 0.2122, 0.8709], ["O", 0.7148, 0.6691, 0.8925], ["Dy", 0.0399, 0.6432, 0.8282], ["O", 0.3378, 0.0856, 0.8391], ["Dy", 0.1594, 0.9615, 0.8698], ["O", 0.8287, 0.4731, 0.8434], ["O", 0.3252, 0.9929, 0.7605], ["N", 0.3549, 0.7032, 0.8295], ["O", 0.7154, 0.3481, 0.9608], ["Dy", 0.3137, 0.5171, 0.6721], ["O", 0.4157, 0.3023, 0.723], ["Dy", 0.5231, 0.6551, 0.7953], ["O", 0.0113, 0.8314, 0.8299], ["Si", 0.7142, 0.8034, 0.88], ["Dy", 0.4486, 0.2228, 0.7675], ["O", 0.5422, 0.0289, 0.9589], ["O", 0.4452, 0.0676, 0.6876], ["N", 0.5956, 0.8801, 0.7799], ["Dy", 0.826, 0.013, 0.7677], ["O", 0.6755, 0.0316, 0.6861], ["N", 0.4513, 0.8756, 0.7183], ["O", 0.9022, 0.3963, 0.6989], ["Dy", 0.8346, 0.7896, 0.9364], ["O", 0.3417, 0.6651, 0.7553], ["O", 0.3586, 0.6827, 0.6422], ["Si", 0.2476, 0.5253, 0.8318], ["O", 0.844, 0.4994, 0.914], ["O", 0.9225, 0.9599, 0.8011], ["N", 0.4924, 0.4873, 0.6512], ["Dy", 0.1055, 0.961, 0.6611], ["O", 0.176, 0.7655, 0.9266], ["Dy", 0.8853, 0.1191, 0.8786], ["O", 0.3425, 0.2493, 0.9565], ["O", 0.126, 0.1249, 0.8604], ["Si", 0.1958, 0.9206, 0.9319], ["O", 0.4886, 0.9665, 0.8434], ["Si", 0.9176, 0.5586, 0.7572], ["Si", 0.7458, 0.3502, 0.7115], ["Dy", 0.8316, 0.2947, 0.8134], ["O", 0.5204, 0.5173, 0.9588], ["O", 0.3253, 0.3943, 0.9149], ["O", 0.663, 0.3925, 0.6894], ["O", 0.8549, 0.6313, 0.9625], ["Si", 0.1498, 0.5046, 0.9483], ["O", 0.3031, 0.4616, 0.8056], ["Dy", 0.6693, 0.4707, 0.8118], ["O", 0.9768, 0.4673, 0.6398], ["O", 0.5815, 0.7949, 0.864], ["N", 0.5448, 0.4723, 0.7743], ["O", 0.5261, 0.9897, 0.6392], ["Dy", 0.1366, 0.4251, 0.7719], ["O", 0.9612, 0.7249, 0.7518], ["Dy", 0.1341, 0.1571, 0.9367], ["O", 0.2806, 0.6329, 0.9632], ["Si", 0.5064, 0.1334, 0.8412], ["O", 0.9331, 0.2422, 0.7762], ["O", 0.5201, 0.4174, 0.8454], ["O", 0.9885, 0.0393, 0.6404], ["Si", 0.8698, 0.8438, 0.8258], ["O", 0.7301, 0.7008, 0.817], ["Dy", 0.5917, 0.5254, 0.7306], ["O", 0.8104, 0.1467, 0.64], ["Dy", 0.2984, 0.2824, 0.8351], ["O", 0.0901, 0.4769, 0.8171], ["O", 0.1374, 0.356, 0.9599], ["Dy", 0.219, 0.7756, 0.7387], ["N", 0.1691, 0.5308, 0.9117], ["O", 0.0698, 0.8291, 0.7025], ["O", 0.7714, 0.4565, 0.739], ["Dy", 0.4142, 0.8997, 0.7962], ["N", 0.1988, 0.9682, 0.9659], ["Si", 0.4409, 0.3899, 0.937], ["O", 0.3071, 0.1175, 0.6404], ["O", 0.7945, 0.7224, 0.71], ["Dy", 0.9729, 0.6082, 0.6672], ["Dy", 0.1155, 0.9485, 0.7837], ["O", 0.1761, 0.7778, 0.7906], ["O", 0.6817, 0.8124, 0.9616], ["Dy", 0.6853, 0.4533, 0.8801], ["Si", 0.8474, 0.4897, 0.9477], ["O", 0.0587, 0.9226, 0.9152], ["Si", 0.5531, 0.0408, 0.7062], ["N", 0.5801, 0.2053, 0.8082], ["N", 0.8652, 0.7082, 0.6456], ["N", 0.125, 0.3594, 0.7143], ["Si", 0.0724, 0.48, 0.7126], ["O", 0.369, 0.7847, 0.8884], ["O", 0.1769, 0.1562, 0.6855], ["N", 0.0477, 0.5364, 0.7456], ["O", 0.0685, 0.2581, 0.904], ["N", 0.9946, 0.977, 0.7408], ["Dy", 0.0101, 0.2115, 0.6675], ["Dy", 0.4322, 0.2631, 0.6744], ["Si", 0.479, 0.7488, 0.7332], ["O", 0.5392, 0.3561, 0.917], ["O", 0.8265, 0.1485, 0.8392], ["O", 0.6555, 0.189, 0.7245], ["Si", 0.4446, 0.81, 0.8574], ["Dy", 0.5522, 0.1596, 0.9205], ["O", 0.9974, 0.496, 0.9603], ["Si", 0.205, 0.4103, 0.8957], ["O", 0.6751, 0.8656, 0.6429]]}, "definitions": "The barrier for holes is the channel's valence edge less the insulator's, and that for electrons is the insulator's conduction edge less the channel's. By our own rule, the glass's valence edge passes over one filled level for every 20 anions, which in oxides usually puts it 0.2 to 0.7 eV under the highest, and with nitrogen can put it further. Its conduction edge passes over up to as many empty levels that are spread over fewer than ten atoms.", "run_times": ["r²SCAN and HSE06 on the channel's crystal in our DFT code (4 atoms): 11 s on 16 vCPUs (Intel Xeon).", "melt, quench and vibrations of the glass with PET-MAD, 6 runs (107 atoms): 843 to 2,946 s each on 4 vCPUs (AMD EPYC, Intel Xeon).", "r²SCAN relaxation of the glass in our DFT code, 6 runs (107 atoms): 117 to 665 s each on 16 vCPUs (AMD EPYC, Intel Xeon).", "levels of the glass in our DFT code, once with HSE06 and twice with dielectric-dependent PBE0, 6 runs (107 atoms): 347 to 951 s each on 16 vCPUs (Intel Xeon).", "melt and quench of the insulator on the channel with PET-MAD, 10 runs (291 atoms): 682 to 3,640 s each on 16 vCPUs (AMD EPYC, Intel Xeon).", "r²SCAN relaxation of the stack in our DFT code, 10 runs (381 atoms): 353 to 1,238 s each on 16 vCPUs (AMD EPYC, Intel Xeon)."]}